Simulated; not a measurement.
{"formula": "WCrNiIr", "space_group": "Pmmm", "property": "optical response and colour of a metal", "method": {"name": "r²SCAN", "program": "dft", "known_error": "In our tests on 21 metals, its reflectance near 633 nm missed the measured one by 4 percentage points in the median, but by 19 to 28 in copper, TiN and AuAl₂, and in an earlier test by 38 in VN."}, "notes": ["The spectrum is that of independent particles, without local fields or spin–orbit coupling. The free electrons' damping isn't calculated, but taken as 0.1 eV. The transitions between bands are smeared by 0.1 eV, and their lifetimes, which would smooth peaks and dips, are left out.", "A reflectance is a flat surface's at normal incidence, and the colour is that of its mirror reflection in daylight. They and ε are means over polarisations. The film is free-standing and has that mean ε, and the sunlight is AM1.5G. The sphere is far smaller than the wavelength, and a value for a range is a mean over photon energy.", "These are the figures of the magnetic order that is given, and can change much with that order. The plasma energy and colour can be far off if the moments are false.", "The lowest plasmon is taken as the first energy at which ε₁ rises through zero with an ε₂ under 2, or under 5 if that zero is sharp. The strongest peak of energy loss can lie far higher. Over 8 eV ε₁ often grazes zero, so the plasmon can be many eV wide, and another zero could have counted. Its energy hasn't been tested against measurement.", "The remaining notes are on the crystal's structure and ground state.", "r²SCAN puts the magnetic metals Cr, Fe and Co too low in energy beside many of their compounds, so one that has been made can seem unstable, most of all where that element is among its competing phases.", "r²SCAN can give a metal moments that are too large, or that the real one lacks, and can choose the wrong order."], "structure": {"cell": {"a": 3.696, "b": 3.699, "c": 3.834}, "sites": [["W", "1a", 0, 0, 0], ["Cr", "1f", 0.5, 0.5, 0], ["Ni", "1d", 0.5, 0, 0.5], ["Ir", "1g", 0, 0.5, 0.5]], "relaxed_in": "r²SCAN", "starting_structure": "a calculated one from the Alexandria database"}, "values": {"unscreened_plasma_energy_of_free_electrons_eV": 5.17, "least_unscreened_plasma_energy_over_polarisations_eV": 4.84, "polarisation_of_plasmon_and_onset": "along c", "lowest_plasmon_eV": 16.01, "interband_onset_eV": null, "reflectance_percent": {"450 nm": 64, "550 nm": 64, "633 nm": 64, "650 nm": 64}, "permittivity_at_633_nm": {"ε1": 4.9, "ε2": 43}, "interband_ε2": {"0.5 eV": 44, "0.75 eV": 38, "1 eV": 41, "1.25 eV": 41, "1.5 eV": 45, "2 eV": 42, "3 eV": 28, "5 eV": 10}, "colour_CIELAB": {"L*": 84, "a*": -1, "b*": 0, "C*": 1}, "sunlight_absorbed_by_an_opaque_piece_percent": 36, "daylight_through_a_10_nm_film_percent": 9, "width_of_hyperbolic_range_eV": 0.0, "absorption_of_a_small_sphere_in_water_um2_per_um3": {"400 to 700 nm": 7.4, "700 to 1350 nm": 2.9}, "mean_interband_ε2_from_800_to_2500_nm": 41}, "ground_state": {"method": "r²SCAN", "program": "dft", "energy_above_hull_meV_per_atom": 101, "magnetic_order": "ferromagnetic"}, "notes_on_the_results": {"notes": ["The free electrons' plasma energy is 5.17 eV (4.8 along a, 5.2 along b and 5.4 along c). The plasmon is given for light polarised along c, where the crystal conducts best. That polarisation's ε₁ first rises through zero at 0.96 eV, but with an ε₂ of 43 that is too damped to count as a plasmon. The lowest zero that is sharp, or has little loss, is the plasmon at 16.01 eV.", "Up to 8 eV, the mean ε₂ of the transitions between bands has a local peak of 47 at 1.6 eV. For light polarised along c, the ε₂ of the transitions between bands is already over 1 at 0.3 eV, the lowest energy that is looked at, so no onset is given. A clear window, in which it stays under 1 just above the plasmon, is looked for only where the plasmon lies under 5 eV.", "At 633 nm, depending on the polarisation, it reflects 66% along a, 66% along b and 59% along c, a contrast of 8 points by the unrounded values.", "The absorption of a small sphere of it in water has no strong, clear peak between 0.5 and 5 eV, but rises to 42 μm² per μm³ by 5 eV. The sphere's plasmon needs ε₁ near −3.5 and a small ε₂.", "From 2.15 eV to 2.86 eV, ε₁ is negative for one polarisation and positive for another, and that is the widest of several such stretches. But to count as hyperbolic it has to be larger in size than ε₂ in both, and no such range is 0.05 eV wide. Within that stretch it comes nearest at 2.29 eV, where ε is −4.6 + 43i along a, −3.9 + 43i along b and 3.4 + 34i along c."]}, "run_times": {"this_property": ["r²SCAN single point with independent-particle optics (4 atoms, 4,056 k-points, 2,028-point k-mesh for the optics, 71 bands, k·p interpolation between the k-points, spin-polarised): 54 s on 16 vCPUs (AMD EPYC)."]}}